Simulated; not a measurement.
{"formula": "Sr2SnGeTe4", "space_group": "P2/m", "property": "refractive index and optical absorption", "method": {"name": "r²SCAN+rVV10 by independent particles, moved to HSE06's gap, without excitons, local fields, phonons or spin–orbit coupling", "program": "dft", "known_error": "In our tests on 54 crystals with direct gaps over 1.2 eV, it missed the refractive index measured below the gap by 3% on average, while Abbe numbers were about a quarter too high, and absorption near the edge was often only half the measured."}, "notes": ["If p, d or f levels of Te form a band edge, spin–orbit coupling mixes them, which can brighten a weak or forbidden transition, though not one that parity forbids.", "The onsets share the error of HSE06's gap. In our tests on 150 semiconductors to which it gave 1 to 4 eV, HSE06 missed the measured gap by 0.3 eV on average, and was up to about 1 eV too narrow in ionic ones.", "Coordinates of k are in the reciprocal axes of the conventional cell.", "The remaining notes are on the crystal's structure and ground state.", "The gap in r²SCAN+rVV10 is typically 20 to 30% too narrow, by our tests.", "With spin–orbit coupling a gap in r²SCAN+rVV10 is usually too narrow, so it needn't be nearer the real one than the gap without."], "caution": "Some of these results are doubtful; see the notes after them.", "structure": {"cell": {"a": 7.858, "b": 4.532, "c": 7.94, "beta": 109.21}, "sites": [["Sr", "1a", 0, 0, 0], ["Sr", "1e", 0.5, 0.5, 0], ["Sn", "1f", 0, 0.5, 0.5], ["Ge", "1g", 0.5, 0, 0.5], ["Te", "2m", 0.2525, 0, 0.7331], ["Te", "2n", 0.2655, 0.5, 0.2727]], "relaxed_in": "r²SCAN+rVV10", "starting_structure": "a calculated one from the Alexandria database"}, "values": {"refractive_index_at_long_wavelengths": 3.28, "electronic_permittivity": 10.8, "refractive_index_at_589_nm": 4.27, "refractive_index_at_589_nm_by_polarisation": {"nearly perpendicular to the ab plane": 3.79, "at 5° from a": 4.48, "along b": 4.5}, "birefringence_at_long_wavelengths": 0.185, "birefringence_at_589_nm": 0.71, "abbe_number": null, "onset_of_direct_absorption_at_1_per_μm_eV": 1.95, "onset_above_band_gap_eV": 0.26, "onset_of_direct_absorption_at_10_per_μm_eV": 2.19, "direct_absorption_at_589_nm_per_μm": 6.1, "efficiency_of_an_ideal_solar_cell_0.5_μm_thick_by_direct_absorption_percent": 21.6}, "ground_state": {"method": "r²SCAN+rVV10", "program": "dft", "energy_above_hull_meV_per_atom": 102, "magnetic_order": "none"}, "notes_on_the_results": {"notes": ["Every transition is moved up by 0.28 eV, which makes the least direct gap 1.69 eV, as in HSE06. That is also its band gap.", "The transition across r²SCAN+rVV10's least direct gap, at the zone-boundary point k = (0, 0, 0.5), is weak: its Kane energy 2|p|²/m is 0.24 eV, as a mean over polarisations. The first transition at that point whose mean Kane energy is 1 eV or more lies 0.33 eV higher.", "The polarisations' onsets lie close together: their spread, from where one reaches 1 per μm to where all do, is 0.06 eV.", "Up to 9 eV, the mean ε₂, smoothed by 0.1 eV, has a peak of 26 at 3.8 eV.", "Light of 589 nm lies above the direct gap, so the index there is the real part of a complex one, which we haven't tested and which can change fast with the wavelength. The mean index rises by 0.3709 from 656 to 486 nm, for an Abbe number of 8.8, which doesn't count, since the crystal absorbs at or near those wavelengths.", "Sunlight (AM1.5G) offers 22.7 mA/cm² above the band gap of 1.69 eV, of which a film 500 nm thick on a mirror, with no reflection at its front, absorbs 17.0. With only the radiative loss of a perfect absorber with that gap, a film's efficiency would be 21.6%.", "Spin–orbit coupling, which is left out, narrows the least direct gap by 0.14 eV, and may move the onsets by as much."]}, "run_times": {"this_property": ["HSE06 single point with band energies (8 atoms, 54 k-points, bands at 7 k-points): 20 s on 16 vCPUs (AMD EPYC).", "r²SCAN+rVV10 single point with independent-particle optics (8 atoms, 54 k-points, 113 bands, k·p interpolation between the k-points): 75 s on 4 vCPUs (AMD EPYC).", "r²SCAN+rVV10 single point with independent-particle optics (8 atoms, 54 k-points, 1 k-point for the optics, 24 empty bands): 27 s on 4 vCPUs (AMD EPYC).", "Together these used 12 vCPU-minutes."]}}